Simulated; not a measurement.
{"formula": "Cd2ZnTe3", "space_group": "Cc", "property": "Bader charges", "method": {"name": "r²SCAN+rVV10, with Bader's analysis of the density", "program": "our DFT code", "known_error": "In our tests on over 100 crystals, our DFT code's and VASP's mean charges of an element differed by 0.01 e in the median, and by about 0.3 e at most, in perchlorates, where our DFT code's match a calculation with all the electrons."}, "notes": ["A Bader charge is not an oxidation state: in a salt it's usually smaller, and in an alloy it also counts how the atoms share the space.", "Our own script averages the atoms' charges, and gives any maximum of the density on a bond between two like atoms of a non-metal or metalloid to those atoms.", "The values leave out spin–orbit coupling.", "The remaining notes are on the crystal's structure and ground state.", "The gap in r²SCAN+rVV10 is typically 20 to 30% too narrow, by our tests.", "With spin–orbit coupling a gap in r²SCAN+rVV10 is usually too narrow, so it needn't be nearer the real one than the gap without."], "values": {"mean_charges_e": {"Cd": 0.6, "Zn": 0.61, "Te": -0.6}, "mean_basin_volumes_Å3": {"Cd": 24.4, "Zn": 17.1, "Te": 42.6}}, "structure": {"cell": {"a": 7.791, "b": 13.543, "c": 7.773, "beta": 109.15}, "sites": [["Cd", "4a", 0, 0.0844, 0], ["Cd", "4a", 0.0022, 0.2542, 0.4998], ["Zn", "4a", 0.0006, 0.4204, 0.9989], ["Te", "4a", 0.1165, 0.4253, 0.3602], ["Te", "4a", 0.1207, 0.2601, 0.8826], ["Te", "4a", 0.1424, 0.0843, 0.3833]], "relaxed_in": "r²SCAN+rVV10", "starting_structure": "a calculated one from the Alexandria database"}, "ground_state": {"method": "r²SCAN+rVV10", "program": "our DFT code", "energy_above_hull_meV_per_atom": 4, "magnetic_order": "none"}, "run_times": {"this_property": ["Our DFT code, r²SCAN+rVV10 single point with Bader charges (12 atoms, 108 k-points): 17 s on 16 vCPUs (AMD EPYC)."]}}